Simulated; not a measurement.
{"formula": "Ra2MnPaO6", "space_group": "I4/mmm", "property": "band gap", "method": {"name": "HSE06, without phonons or spin–orbit coupling, but for the values that name the coupling", "program": "dft", "known_error": "In our tests on 44 magnetic insulators of 3d metals, HSE06 missed the measured gap, mostly an edge of absorption, by 0.7 eV on average, and was usually too wide."}, "notes": ["Whether the gap is direct is judged in the zone of the magnetic cell, which is twice as large as the crystal's primitive cell and folds its bands.", "Excitations within a partly filled d shell can absorb light far below this gap.", "That is with the moments along c, and is only an estimate, since a magnet's band edges may be other states in the two methods.", "The remaining notes are on the crystal's structure and ground state.", "Nearly all the compounds of Ra from which the hull is built are copies of like elements' compounds, so a missing competing phase is likelier than usual.", "Few compounds of Pa have been made, so a missing competing phase is likelier than usual.", "r²SCAN+U can choose the wrong magnetic order, or give one to a crystal that really has none.", "With a U, an order of the d orbitals can distort a crystal far more than it really does."], "caution": "The crystal's structure or ground state is in some doubt; see the notes after the results.", "structure": {"cell": {"a": 5.898, "c": 8.987}, "sites": [["Ra", "4d", 0, 0.5, 0.25], ["Mn", "2a", 0, 0, 0], ["Pa", "2b", 0, 0, 0.5], ["O", "4e", 0, 0, 0.2661], ["O", "8h", 0.2343, 0.2343, 0]], "relaxed_in": "r²SCAN+U (U = 1.7 eV on Mn)", "starting_structure": "a guess, made by putting other elements into another crystal's structure, with its cell estimated from like compounds, by learned potentials and a fit to DFT's volumes"}, "values": {"band_gap_eV": 3.08, "gap_type": "indirect", "least_direct_gap_eV": 3.31, "band_gap_with_spin_orbit_eV": 3.04, "sizes_of_the_largest_moments_within_atomic_spheres_μB": {"Mn": 3.37}}, "ground_state": {"method": "r²SCAN+U", "program": "dft", "energy_above_hull_meV_per_atom": 0, "band_gap_eV": 1.64, "band_gap_with_spin_orbit_eV": 1.6, "magnetic_order": "antiferromagnetic"}, "notes_on_the_results": {"notes": ["The gap with spin–orbit coupling is HSE06's, less the 0.04 eV that the coupling takes from the gap in r²SCAN+U on this structure.", "The remaining notes are on the crystal's structure and ground state.", "The crystal's relaxation began in space group Fm-3m with 10 atoms in the primitive cell, and didn't keep that symmetry.", "In rougher runs, whose k-points may differ, another magnetic order lies only 1.0 meV per Mn above the one that is given, and has a gap in r²SCAN+U that is about 0.3 eV wider."]}, "run_times": {"this_property": ["HSE06 single point with band energies (20 atoms, 16 k-points, bands at 4 k-points, spin-polarised): 4.7 min on 32 vCPUs (Intel Xeon)."]}}